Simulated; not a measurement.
{"property": "adsorption energy", "adsorbate": "SiH3(NiPr2)", "adsorbate_name": "(diisopropylamino)silane", "adsorbate_formula": "C6H17NSi", "surface": "a free sheet of graphene", "series": ["Adsorption of the monoaminosilanes on a free sheet of graphene, changing the amino group", "Adsorption of SiH3(NiPr2) on layered materials, changing the material"], "definition": "The energy of the slab with one adsorbate, less those of the relaxed clean slab and the free adsorbate, so that a negative one means binding. It has no zero-point, thermal or spin–orbit term.", "method": "Plane-wave PAW DFT, with a dipole correction and Gaussian smearing of 0.2 eV, extrapolated to none. r²SCAN+rVV10 relaxed the slabs at a cutoff of 570 eV with a shifted 3×3 mesh. rev-vdW-DF2 and RPBE-D3 are self-consistent single points on those structures, at 510 eV. D3 is the dftd3 library's, with zero damping for RPBE. The free adsorbate is in a box, at Γ with 0.01 eV of smearing, relaxed from a conformer that the learned potential OrbMol chose. The DFT code's cutoffs are the middle of a smooth edge, and its single points have its search for lower electronic states. The slab's runs have no spin.", "slab": "The sheet has the bulk crystal's lattice, and one atom is held so that it can't drift. Its cell has 50 C, and one adsorbate on one side, which is 0.77 per nm².", "search": "The learned potential PET-MAD with D3 and another learned potential proposed poses from 240 starts and 48 further moves. DFT took a few steps in 10 trials, and went on to relax 4. The search was for the whole molecule, and didn't look for its reactions, whose products may lie much lower. Starts were put in contact, so a barrier may lie between the gas and a structure here.", "known_errors": "Against 9 measured energies of hydrocarbons, N₂ and CO on graphite or graphene, r²SCAN+rVV10 passed our check. It missed them by 0.01 eV on average (3% of their mean), and changes between like cases by 0.02 eV (7%). The other methods' errors in the energies were 6% in rev-vdW-DF2 and 6% in RPBE-D3. None of those adsorbates had Si, so this case counts as unchecked. In 76 adsorptions of molecules on silicon and, less often, its oxide and nitride, mostly weak ones, the mean differences from our values corrected to CCSD(T) were 8% (0.05 eV) for r²SCAN+rVV10, 10% for rev-vdW-DF2, 12% for ωB97M-V, 15% for RPBE-D3 and 17% for HSE06-D3. In 70 random cases, two searches that were at least as thorough as this one differed by over 0.05 eV in five (by up to 1.2 eV, or about 50%), and in a sixth only one of them found a minimum with the molecule whole. So a lower structure is missed in a few per cent or more. In 25 cases, 1.3 to 2 times the area moved the energy by 0.02 eV on average (1%), and 0.19 at most. In 27 cases on nine crystalline faces, a slab half as thick again moved it by 0.01 eV on average (1%) and 0.08 at most, but on rutile TiO₂(110) the thickness moved it by up to 0.3 eV (12%).", "adsorption_energy_eV": {"r²SCAN+rVV10": -0.54, "rev-vdW-DF2": -0.52, "RPBE-D3": -0.54}, "agreement": "The 3 functionals agree on the sign. They span 0.02 eV, or 4% of r²SCAN+rVV10's value.", "log10_of_the_desorption_rate_per_s": {"about": "Only an estimate, which takes the binding energy for the barrier. Its prefactor of 1e16 per second is assumed, and could be off by two or three powers of ten. Each 0.1 eV of error in the energy is about another, and r²SCAN+rVV10 mostly binds too strongly, so the true rate is probably higher, and may lie outside the range. A reaction may come first.", "150 °C": {"r²SCAN+rVV10": 10, "range_over_the_functionals": [10, 10]}, "300 °C": {"r²SCAN+rVV10": 11, "range_over_the_functionals": [11, 11]}}, "in_r²SCAN+rVV10": {"geometry": {"about": "A bond here is a distance within 0.4 Å of the sum of two covalent radii, or 0.3 Å with H.", "binding": "No atom of it is within bonding distance of the surface, and it has no ordinary hydrogen bond.", "pair_that_comes_nearest_to_a_bond_ang": {"adsorbate H to surface C": 2.76}, "height_of_its_lowest_C_over_the_outermost_C_ang": 3.49, "largest_move_in_the_slab_but_for_H_ang": {"C": 0.06}, "shortest_distance_to_its_periodic_images_ang": 6.33}, "parts_of_the_energy_eV": {"straining_the_slab": 0.0, "straining_the_adsorbate": 0.0, "between_its_periodic_images_without_the_slab": 0.0, "joining_the_two_in_those_shapes": -0.54}, "rVV10's_term_within_the_whole_eV": -0.38, "bader_charges_e": {"net_on_the_adsorbate's_atoms": -0.01}, "dipole_of_the_free_adsorbate_debye": 1.41, "work_function_clean_and_covered_eV": [4.27, 4.64], "other_relaxed_structures": [{"binding": "No atom of it is within bonding distance of the surface, and it has no ordinary hydrogen bond.", "energy_from_the_same_zero_eV": -0.5}], "structure": {"about": "In Å, from the slab's nearest atom, with z along the outward normal.", "cell_ang": [[12.274, 0.0, 0.0], [-6.137, 10.629, 0.0], [0.0, 0.0, 21.0]], "adsorbate": ["Si -1.62 0.70 6.26", "H -3.07 0.61 6.58", "H -1.20 2.10 6.53", "H -0.91 -0.23 7.17", "C 0.18 -1.47 3.54", "C -1.11 -1.15 4.30", "C -2.34 -1.64 3.54", "N -1.20 0.27 4.65", "C -1.25 1.24 3.54", "C -2.55 2.04 3.53", "C -0.03 2.16 3.54", "H 0.23 -0.93 2.59", "H 1.05 -1.18 4.14", "H 0.25 -2.53 3.32", "H -1.07 -1.69 5.25", "H -2.45 -1.12 2.59", "H -3.25 -1.48 4.12", "H -2.26 -2.71 3.31", "H -1.22 0.66 2.61", "H -2.65 2.63 4.44", "H -3.41 1.38 3.45", "H -2.56 2.74 2.69", "H 0.89 1.58 3.47", "H -0.07 2.86 2.71", "H 0.01 2.74 4.47"], "nearest_atoms_of_the_slab": ["C 0.00 0.00 0.00", "C 1.23 -0.71 0.01", "C -2.46 0.00 0.00", "C -3.68 -0.71 0.02", "C -1.23 -0.71 0.00", "C -3.68 2.13 0.03", "C 0.00 1.42 0.01", "C -2.46 1.42 0.01", "C -3.68 3.54 0.04", "C -1.23 2.13 0.01", "C -1.23 3.54 0.03", "C 1.23 -2.13 0.02", "C 0.00 4.25 0.03", "C -3.68 -2.13 0.03", "C -1.23 -2.13 0.02", "C 1.23 3.54 0.03", "C -2.46 4.25 0.04", "C 1.23 2.13 0.02", "C -2.46 -2.83 0.03", "C 0.00 -2.83 0.03", "C 2.46 0.00 0.03", "C -2.46 -4.25 0.04", "C 0.00 -4.25 0.04", "C -4.91 0.00 0.03", "C -4.91 1.42 0.04", "C 2.46 1.42 0.03", "C -4.91 4.25 0.05", "C 0.00 5.67 0.04"]}}, "orbital_levels_from_the_vacuum_eV": {"about": "An empty level within 1.2 eV of the vacuum is left out.", "r²SCAN+rVV10": {"free_adsorbate": {"highest_filled": -5.15}}}, "runs_below": "They are those on the slab with its adsorbate, and any that ran out of memory. The references' had like inputs, and are left out with their warnings. The first steps were stopped after six on purpose, which the DFT code can call a failure.", "run_times": ["relaxations with a learned potential, and not DFT (75 atoms): 42 s on one shared H100.", "search for poses with the learned potential PET-MAD-S 1.6.0 and D3 (75 atoms): 1,101 s on 16 vCPUs (AMD EPYC).", "r²SCAN+rVV10 first steps from several poses in the DFT code, 3 runs (75 atoms): 209 to 469 s each on 8 vCPUs (AMD EPYC).", "r²SCAN+rVV10 relaxation, 3 runs (75 atoms): 83 to 228 s each on 8 vCPUs (Intel Xeon).", "r²SCAN+rVV10 single point, 4 runs (75 atoms): 43 to 138 s each on 8 vCPUs (AMD EPYC, Intel Xeon).", "rev-vdW-DF2 and RPBE single points (75 atoms): 45 s on 8 vCPUs (AMD EPYC)."]}